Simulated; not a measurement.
{"formula": "LiYF4", "space_group": "I4_1/a", "property": "relaxed structure and ground state", "method": {"name": "vdW-DF2", "program": "VASP 6.6.1", "in_general": "The crystal is relaxed with density functional theory in VASP, a plane-wave PAW code, using vdW-DF2, a nonlocal van der Waals functional, with spin. DFT starts from a learned potential's guess (PET-MAD or PET-OMat) where that lies near the starting structure, and from the starting structure too where the guess goes far. A few collinear magnetic orders are tried wherever a moment survives, and the relaxation keeps the starting symmetry unless such an order lowers it. All this is at 0 K, for perfectly ordered crystals, without zero-point energy, spin–orbit coupling or a Hubbard U. VASP gives the energies, forces and stresses, and our own optimiser moves the atoms and the cell, with the stress corrected for the finite cutoff."}, "structure": {"origin_choice": 2, "cell": {"a": 5.25, "c": 10.959}, "sites": [["Li", "4a", 0, 0.25, 0.125], ["Y", "4b", 0, 0.25, 0.625], ["F", "16f", 0.1627, 0.0299, 0.7947]], "relaxed_in": "vdW-DF2", "starting_structure": "a measured one from the Crystallography Open Database", "before_relaxation": {"space_group": "I4_1/a", "origin_choice": 2, "cell": {"a": 5.164, "c": 10.741}, "sites": [["Li", "4a", 0, 0.25, 0.125], ["Y", "4b", 0, 0.25, 0.625], ["F", "16f", 0.1645, 0.0317, 0.7937]]}}, "values": {"volume_Å3_per_atom": 12.59, "density_g_per_cm3": 3.78, "formation_energy_eV_per_atom": -4.103, "band_gap_eV": 7.66, "least_direct_gap_eV": 7.71, "magnetic_order": "none"}, "measured": ["Measured at an unlisted temperature: a = 5.164 Å and c = 10.741 Å (Garcia and Ryan, Acta Crystallographica C, 1993; COD 2001129). The relaxed volume is 5.5% larger. In the measured cell, the relaxed fractional coordinates put every atom within 0.02 Å of its measured place."], "notes_on_the_results": {"notes": ["Relaxed LiYF₄: space group I4_1/a, 12 atoms in the primitive cell, 12.59 Å³ per atom, 3.78 g/cm³", "Neighbours: Li has 4 F at 1.91 Å [LiF₄ tetrahedron, angles 102 to 125°]. Y has 8 F (4 at 2.29 and 4 at 2.35 Å) [YF₈ triangular dodecahedron]. F has 1 Li at 1.91 Å and 2 Y at 2.29 and 2.35 Å. The shortest Li–Y distance is 3.71 Å, Li–Li 3.79 Å and Y–Y 3.79 Å.", "Formation energy: −4.103 eV per atom, from bcc Li (space group Im-3m), hcp Y (space group P6_3/mmc) and F₂ molecules.", "Magnetism: no moments survive from a start with parallel spins.", "Band gap (vdW-DF2): 7.66 eV, indirect, from the zone-boundary point k = (0, 0, 1) to Γ. The least direct gap is 7.71 eV, at Γ. Here k is in the reciprocal axes of the conventional cell."]}, "run_times": {"this_calculation": ["VASP, vdW-DF2 single point, 2 runs (12 atoms): 35 s (32 k-points, spin-polarised, light settings) and 86 s (128 k-points) on 16 vCPUs (AMD EPYC).", "The learned potential PET-OMat, finite-difference Hessian to precondition DFT's relaxation (12 atoms): 11 s on 4 vCPUs (AMD EPYC).", "VASP, vdW-DF2 relaxation (12 atoms, 32 k-points, 4 steps): 2.1 min on 16 vCPUs (AMD EPYC).", "VASP, vdW-DF2 single point with band energies (12 atoms, 75 k-points, bands at 86 k-points): 67 s on 16 vCPUs (AMD EPYC).", "Together these used 84 vCPU-minutes."]}}